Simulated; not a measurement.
{"material": "amorphous Y₀.₉Ge₀.₁O₁.₅₅ on 4H-SiC", "family": "amorphous insulators on GaN and silicon carbide", "design": {"channel": "4H-SiC", "host": "Y", "guest": "Ge", "share": 0.1, "nitrogen": 0}, "what": "one periodic stack of amorphous Y₀.₉Ge₀.₁O₁.₅₅ and 4H-SiC(0001), with two interfaces", "formula": "Y34C120Ge4H24O71Si120", "method": "Quenched from the melt with the learned potential PET-MAD, and partly relaxed in r²SCAN with the channel's inner planes held. The barriers use this stack's line-up, HSE06 edges for the channel, and dielectric-dependent PBE0 edges for the vibrating glass. The channel is two mirrored halves, whose backs are capped with hydrogen and face each other across a gap.", "check_against_measurements": {"summary": "Barriers for holes were compared with 18 photoemission values from three groups, mostly of simple oxides on GaN. A change of insulator within one group's values was 0.63 eV off, against 1.03 eV for predicting no change, but among the metal oxides alone it was hardly better than predicting no change. Barriers for electrons failed the same check (1.6 eV off, no better than no change), and oxynitrides, the interface's own dipole and the other properties are unchecked.", "properties": {"barrier for holes": {"bar": "missed, with an error in a change of 0.63 eV, where 0.5 was allowed and predicting no change gives 1.03", "least_change_taken_as_resolved": "0.65 eV"}}, "failed": {"barrier for electrons": "an error in a change of 1.63 eV, against a bar of 0.50 and 1.60 for predicting no change"}}, "known_limit": "Against 12 measured cases on GaN and SiC, ten of this method's conduction edges were within about 0.8 eV, as often high as low. MgO's was about 3 eV too low, and that of an oxide of Al and Ti 1.5 eV too high. So a change in the barrier for electrons between insulators was no better than predicting none.", "caveats": ["By our own rule, a cell is partly crystallised if its cations' strongest Bragg peak is over half a perfect crystal's. Glassy ones have 0.15 to 0.4 of it, and some lie between.", "The hybrid's gaps of these glasses can miss those of real films by about 2 eV either way. Silica's is 9.9 eV against a measured 8.9 (Afanas'ev and Stesmans, 2000), and MgO's barriers on GaN are 2.3 eV for holes and 0.1 for electrons, against a measured 1.2 and 2.8 (Supardan and colleagues, 2019)."], "quench_ps": 13.8, "partly_crystallised": false, "strongest_bragg_peak_of_the_cations": 0.354, "barriers_ev": {"electrons": null, "holes": null}, "r2scan_gap_at_one_k_point_ev": 0.033, "largest_force_left_ev_angstrom": 0.123, "structure_from_learned_potential": {"lattice_angstrom": [[9.228, 5.328, 0.0], [-9.228, 5.328, 0.0], [0.0, 0.0, 45.645]], "sites_fractional": [["Si", 0.9986, 0.4982, 0.5996], ["Si", 0.1658, 0.8336, 0.6018], ["Si", 0.0029, 0.0043, 0.6014], ["Si", 0.1696, 0.3369, 0.6008], ["Si", 0.3349, 0.667, 0.6005], ["Si", 0.3371, 0.1692, 0.603], ["Si", 0.5005, 0.5015, 0.5998], ["Si", 0.6676, 0.8378, 0.6016], ["Si", 0.4984, 0.001, 0.6018], ["Si", 0.6711, 0.3336, 0.5999], ["Si", 0.8335, 0.6684, 0.5997], ["Si", 0.8337, 0.1659, 0.6014], ["C", 0.1675, 0.6673, 0.587], ["C", 0.3324, 0.001, 0.5874], ["C", 0.171, 0.1706, 0.5876], ["C", 0.3344, 0.5011, 0.5859], ["C", 0.4999, 0.835, 0.587], ["C", 0.5019, 0.3347, 0.5869], ["C", 0.666, 0.669, 0.5867], ["C", 0.8347, 0.0012, 0.5865], ["C", 0.6668, 0.1649, 0.5865], ["C", 0.8347, 0.502, 0.5855], ["C", 0.0015, 0.8356, 0.5866], ["C", 0.0012, 0.3324, 0.5865], ["Si", 0.167, 0.6672, 0.5457], ["Si", 0.333, 0.0003, 0.5461], ["Si", 0.1676, 0.1674, 0.546], ["Si", 0.3333, 0.5, 0.5451], ["Si", 0.5001, 0.8339, 0.5458], ["Si", 0.4999, 0.3332, 0.5457], ["Si", 0.6664, 0.6673, 0.5455], ["Si", 0.8334, 0.0001, 0.5457], ["Si", 0.6665, 0.1658, 0.5456], ["Si", 0.8335, 0.5004, 0.545], ["Si", 0.0005, 0.834, 0.5456], ["Si", 0.0001, 0.3326, 0.5455], ["C", 0.1667, 0.5, 0.5315], ["C", 0.3333, 0.8333, 0.5315], ["C", 0.1667, 1.0, 0.5315], ["C", 0.3333, 0.3333, 0.5315], ["C", 0.5, 0.6667, 0.5315], ["C", 0.5, 0.1667, 0.5315], ["C", 0.6667, 0.5, 0.5315], ["C", 0.8333, 0.8333, 0.5315], ["C", 0.6667, 1.0, 0.5315], ["C", 0.8333, 0.3333, 0.5315], ["C", 0.0, 0.6667, 0.5315], ["C", 0.0, 0.1667, 0.5315], ["Si", 0.1667, 0.5, 0.4901], ["Si", 0.3333, 0.8333, 0.4901], ["Si", 0.1667, 1.0, 0.4901], ["Si", 0.3333, 0.3333, 0.4901], ["Si", 0.5, 0.6667, 0.4901], ["Si", 0.5, 0.1667, 0.4901], ["Si", 0.6667, 0.5, 0.4901], ["Si", 0.8333, 0.8333, 0.4901], ["Si", 0.6667, 1.0, 0.4901], ["Si", 0.8333, 0.3333, 0.4901], ["Si", 0.0, 0.6667, 0.4901], ["Si", 0.0, 0.1667, 0.4901], ["C", 0.1667, 0.6667, 0.4762], ["C", 0.3333, 0.0, 0.4762], ["C", 0.1667, 0.1667, 0.4762], ["C", 0.3333, 0.5, 0.4762], ["C", 0.5, 0.8333, 0.4762], ["C", 0.5, 0.3333, 0.4762], ["C", 0.6667, 0.6667, 0.4762], ["C", 0.8333, 0.0, 0.4762], ["C", 0.6667, 0.1667, 0.4762], ["C", 0.8333, 0.5, 0.4762], ["C", 0.0, 0.8333, 0.4762], ["C", 0.0, 0.3333, 0.4762], ["Si", 0.1667, 0.6667, 0.4349], ["Si", 0.3333, 0.0, 0.4349], ["Si", 0.1667, 0.1667, 0.4349], ["Si", 0.3333, 0.5, 0.4349], ["Si", 0.5, 0.8333, 0.4349], ["Si", 0.5, 0.3333, 0.4349], ["Si", 0.6667, 0.6667, 0.4349], ["Si", 0.8333, 0.0, 0.4349], ["Si", 0.6667, 0.1667, 0.4349], ["Si", 0.8333, 0.5, 0.4349], ["Si", 0.0, 0.8333, 0.4349], ["Si", 0.0, 0.3333, 0.4349], ["C", 1.0, 0.5, 0.4212], ["C", 0.1667, 0.8333, 0.4212], ["C", 0.0, 0.0, 0.4212], ["C", 0.1667, 0.3333, 0.4212], ["C", 0.3333, 0.6667, 0.4212], ["C", 0.3333, 0.1667, 0.4212], ["C", 0.5, 0.5, 0.4212], ["C", 0.6667, 0.8333, 0.4212], ["C", 0.5, 1.0, 0.4212], ["C", 0.6667, 0.3333, 0.4212], ["C", 0.8333, 0.6667, 0.4212], ["C", 0.8333, 0.1667, 0.4212], ["Si", 1.0, 0.5, 0.3797], ["Si", 0.1667, 0.8333, 0.3797], ["Si", 0.0, 0.0, 0.3797], ["Si", 0.1667, 0.3333, 0.3797], ["Si", 0.3333, 0.6667, 0.3797], ["Si", 0.3333, 0.1667, 0.3797], ["Si", 0.5, 0.5, 0.3797], ["Si", 0.6667, 0.8333, 0.3797], ["Si", 0.5, 1.0, 0.3797], ["Si", 0.6667, 0.3333, 0.3797], ["Si", 0.8333, 0.6667, 0.3797], ["Si", 0.8333, 0.1667, 0.3797], ["C", 0.1667, 0.6667, 0.3659], ["C", 0.3333, 0.0, 0.3659], ["C", 0.1667, 0.1667, 0.3659], ["C", 0.3333, 0.5, 0.3659], ["C", 0.5, 0.8333, 0.3659], ["C", 0.5, 0.3333, 0.3659], ["C", 0.6667, 0.6667, 0.3659], ["C", 0.8333, 0.0, 0.3659], ["C", 0.6667, 0.1667, 0.3659], ["C", 0.8333, 0.5, 0.3659], ["C", 0.0, 0.8333, 0.3659], ["C", 0.0, 0.3333, 0.3659], ["H", 0.1667, 0.6667, 0.3425], ["H", 0.3333, 0.0, 0.3425], ["H", 0.1667, 0.1667, 0.3425], ["H", 0.3333, 0.5, 0.3425], ["H", 0.5, 0.8333, 0.3425], ["H", 0.5, 0.3333, 0.3425], ["H", 0.6667, 0.6667, 0.3425], ["H", 0.8333, 0.0, 0.3425], ["H", 0.6667, 0.1667, 0.3425], ["H", 0.8333, 0.5, 0.3425], ["H", 0.0, 0.8333, 0.3425], ["H", 0.0, 0.3333, 0.3425], ["Si", 0.9937, 0.4937, 0.9992], ["Si", 0.1666, 0.833, 0.9977], ["Si", 0.9979, 0.0007, 0.9972], ["Si", 0.172, 0.3394, 0.9984], ["Si", 0.3326, 0.6725, 0.9987], ["Si", 0.3317, 0.1661, 0.9983], ["Si", 0.4963, 0.5046, 0.9995], ["Si", 0.6635, 0.8345, 0.9992], ["Si", 0.5035, 0.0072, 0.0015], ["Si", 0.6638, 0.34, 0.0001], ["Si", 0.8335, 0.6679, 0.9979], ["Si", 0.8355, 0.1674, 0.0045], ["C", 0.1623, 0.6647, 0.0127], ["C", 0.3319, 0.0001, 0.0135], ["C", 0.165, 0.1678, 0.0125], ["C", 0.3329, 0.5061, 0.0138], ["C", 0.4991, 0.8367, 0.014], ["C", 0.4963, 0.3354, 0.0134], ["C", 0.6672, 0.6685, 0.0131], ["C", 0.8325, 0.9982, 0.014], ["C", 0.6694, 0.1745, 0.0149], ["C", 0.8323, 0.5023, 0.0138], ["C", 0.9999, 0.8349, 0.012], ["C", 0.0036, 0.3348, 0.0142], ["Si", 0.1658, 0.6663, 0.0543], ["Si", 0.3322, 0.9996, 0.0547], ["Si", 0.1663, 0.1667, 0.0541], ["Si", 0.3332, 0.5011, 0.0548], ["Si", 0.4994, 0.8332, 0.055], ["Si", 0.4991, 0.3337, 0.0547], ["Si", 0.667, 0.6669, 0.0545], ["Si", 0.8336, 0.9995, 0.0552], ["Si", 0.6675, 0.1683, 0.0559], ["Si", 0.8333, 0.501, 0.0548], ["Si", 0.0001, 0.8337, 0.054], ["Si", 0.0011, 0.3337, 0.0553], ["C", 0.1667, 0.5, 0.0688], ["C", 0.3333, 0.8333, 0.0688], ["C", 0.1667, 1.0, 0.0688], ["C", 0.3333, 0.3333, 0.0688], ["C", 0.5, 0.6667, 0.0688], ["C", 0.5, 0.1667, 0.0688], ["C", 0.6667, 0.5, 0.0688], ["C", 0.8333, 0.8333, 0.0688], ["C", 0.6667, 1.0, 0.0688], ["C", 0.8333, 0.3333, 0.0688], ["C", 0.0, 0.6667, 0.0688], ["C", 0.0, 0.1667, 0.0688], ["Si", 0.1667, 0.5, 0.1103], ["Si", 0.3333, 0.8333, 0.1103], ["Si", 0.1667, 1.0, 0.1103], ["Si", 0.3333, 0.3333, 0.1103], ["Si", 0.5, 0.6667, 0.1103], ["Si", 0.5, 0.1667, 0.1103], ["Si", 0.6667, 0.5, 0.1103], ["Si", 0.8333, 0.8333, 0.1103], ["Si", 0.6667, 1.0, 0.1103], ["Si", 0.8333, 0.3333, 0.1103], ["Si", 0.0, 0.6667, 0.1103], ["Si", 0.0, 0.1667, 0.1103], ["C", 0.1667, 0.6667, 0.1241], ["C", 0.3333, 0.0, 0.1241], ["C", 0.1667, 0.1667, 0.1241], ["C", 0.3333, 0.5, 0.1241], ["C", 0.5, 0.8333, 0.1241], ["C", 0.5, 0.3333, 0.1241], ["C", 0.6667, 0.6667, 0.1241], ["C", 0.8333, 0.0, 0.1241], ["C", 0.6667, 0.1667, 0.1241], ["C", 0.8333, 0.5, 0.1241], ["C", 0.0, 0.8333, 0.1241], ["C", 0.0, 0.3333, 0.1241], ["Si", 0.1667, 0.6667, 0.1655], ["Si", 0.3333, 0.0, 0.1655], ["Si", 0.1667, 0.1667, 0.1655], ["Si", 0.3333, 0.5, 0.1655], ["Si", 0.5, 0.8333, 0.1655], ["Si", 0.5, 0.3333, 0.1655], ["Si", 0.6667, 0.6667, 0.1655], ["Si", 0.8333, 0.0, 0.1655], ["Si", 0.6667, 0.1667, 0.1655], ["Si", 0.8333, 0.5, 0.1655], ["Si", 0.0, 0.8333, 0.1655], ["Si", 0.0, 0.3333, 0.1655], ["C", 1.0, 0.5, 0.1792], ["C", 0.1667, 0.8333, 0.1792], ["C", 0.0, 0.0, 0.1792], ["C", 0.1667, 0.3333, 0.1792], ["C", 0.3333, 0.6667, 0.1792], ["C", 0.3333, 0.1667, 0.1792], ["C", 0.5, 0.5, 0.1792], ["C", 0.6667, 0.8333, 0.1792], ["C", 0.5, 1.0, 0.1792], ["C", 0.6667, 0.3333, 0.1792], ["C", 0.8333, 0.6667, 0.1792], ["C", 0.8333, 0.1667, 0.1792], ["Si", 1.0, 0.5, 0.2206], ["Si", 0.1667, 0.8333, 0.2206], ["Si", 0.0, 0.0, 0.2206], ["Si", 0.1667, 0.3333, 0.2206], ["Si", 0.3333, 0.6667, 0.2206], ["Si", 0.3333, 0.1667, 0.2206], ["Si", 0.5, 0.5, 0.2206], ["Si", 0.6667, 0.8333, 0.2206], ["Si", 0.5, 1.0, 0.2206], ["Si", 0.6667, 0.3333, 0.2206], ["Si", 0.8333, 0.6667, 0.2206], ["Si", 0.8333, 0.1667, 0.2206], ["C", 0.1667, 0.6667, 0.2345], ["C", 0.3333, 0.0, 0.2345], ["C", 0.1667, 0.1667, 0.2345], ["C", 0.3333, 0.5, 0.2345], ["C", 0.5, 0.8333, 0.2345], ["C", 0.5, 0.3333, 0.2345], ["C", 0.6667, 0.6667, 0.2345], ["C", 0.8333, 0.0, 0.2345], ["C", 0.6667, 0.1667, 0.2345], ["C", 0.8333, 0.5, 0.2345], ["C", 0.0, 0.8333, 0.2345], ["C", 0.0, 0.3333, 0.2345], ["H", 0.1667, 0.6667, 0.2579], ["H", 0.3333, 0.0, 0.2579], ["H", 0.1667, 0.1667, 0.2579], ["H", 0.3333, 0.5, 0.2579], ["H", 0.5, 0.8333, 0.2579], ["H", 0.5, 0.3333, 0.2579], ["H", 0.6667, 0.6667, 0.2579], ["H", 0.8333, 0.0, 0.2579], ["H", 0.6667, 0.1667, 0.2579], ["H", 0.8333, 0.5, 0.2579], ["H", 0.0, 0.8333, 0.2579], ["H", 0.0, 0.3333, 0.2579], ["O", 0.0641, 0.2455, 0.8713], ["Y", 0.0207, 0.7233, 0.8072], ["Y", 0.6428, 0.5071, 0.9334], ["Y", 0.0094, 0.6306, 0.9325], ["Y", 0.991, 0.9911, 0.8523], ["Ge", 0.22, 0.948, 0.8843], ["O", 0.6, 0.7325, 0.8059], ["Y", 0.8198, 0.8989, 0.788], ["O", 0.1705, 0.8231, 0.9621], ["O", 0.5393, 0.2839, 0.7905], ["O", 0.854, 0.7709, 0.8359], ["Y", 0.5734, 0.3735, 0.6672], ["Y", 0.3046, 0.3659, 0.8577], ["O", 0.6332, 0.6756, 0.9081], ["O", 0.2234, 0.698, 0.8089], ["O", 0.1812, 0.8936, 0.8474], ["O", 0.8323, 0.2779, 0.8839], ["O", 0.2628, 0.9448, 0.7181], ["O", 0.8293, 0.2002, 0.6968], ["O", 0.1877, 0.3549, 0.9632], ["Y", 0.8009, 0.5824, 0.7346], ["O", 0.3266, 0.1601, 0.9631], ["O", 0.3622, 0.6736, 0.7537], ["O", 0.5549, 0.5358, 0.7367], ["O", 0.8101, 0.7802, 0.7482], ["O", 0.6656, 0.9563, 0.7627], ["O", 0.1364, 0.3668, 0.8182], ["O", 0.8117, 0.5153, 0.9059], ["O", 0.3411, 0.3661, 0.9063], ["O", 0.3509, 0.1739, 0.6385], ["Y", 0.5971, 0.7813, 0.7301], ["O", 0.3398, 0.6556, 0.6361], ["O", 0.9919, 0.8155, 0.6951], ["Ge", 0.9999, 0.3117, 0.8994], ["O", 0.4913, 0.514, 0.9641], ["O", 0.991, 0.4888, 0.6347], ["Ge", 0.7255, 0.3504, 0.7824], ["O", 0.2579, 0.1728, 0.8317], ["O", 0.4889, 0.4985, 0.6362], ["O", 0.7423, 0.9029, 0.6961], ["O", 0.5283, 0.0374, 0.9669], ["O", 0.6412, 0.019, 0.9199], ["O", 0.3311, 0.4196, 0.7809], ["Y", 0.9954, 0.3413, 0.6681], ["Y", 0.2611, 0.6984, 0.8596], ["Y", 0.3651, 0.5652, 0.9268], ["O", 0.3379, 0.6901, 0.963], ["O", 0.4054, 0.9975, 0.781], ["Y", 0.4167, 0.0941, 0.8233], ["O", 0.4118, 0.7588, 0.9001], ["O", 0.1004, 0.378, 0.7416], ["O", 0.9448, 0.1841, 0.9279], ["O", 0.7711, 0.9425, 0.8736], ["O", 0.9747, 0.0796, 0.7558], ["O", 0.2708, 0.1825, 0.7457], ["Y", 0.2346, 0.7268, 0.723], ["O", 0.7831, 0.5374, 0.7874], ["O", 0.1001, 0.5606, 0.6904], ["Y", 0.4596, 0.8337, 0.7931], ["O", 0.0582, 0.9337, 0.7904], ["Y", 0.6238, 0.7083, 0.8576], ["Y", 0.7485, 0.2079, 0.9464], ["O", 0.672, 0.8486, 0.6369], ["Y", 0.1635, 0.5057, 0.7826], ["Y", 0.0635, 0.9294, 0.7397], ["Y", 0.7577, 0.4456, 0.8603], ["Y", 0.8523, 0.8507, 0.6647], ["Y", 0.6523, 0.0138, 0.6719], ["O", 0.9613, 0.522, 0.8393], ["O", 0.6559, 0.2192, 0.8405], ["Y", 0.8647, 0.1937, 0.7431], ["O", 0.0072, 0.0113, 0.6363], ["O", 0.464, 0.9071, 0.8396], ["Y", 0.1776, 0.1809, 0.935], ["O", 0.6612, 0.3411, 0.9642], ["O", 0.6627, 0.8413, 0.9644], ["O", 0.8366, 0.1685, 0.6368], ["O", 0.3825, 0.5913, 0.8528], ["O", 0.4917, 0.998, 0.6372], ["O", 0.0446, 0.6934, 0.7538], ["O", 0.1613, 0.8277, 0.6375], ["Y", 0.6191, 0.0401, 0.8735], ["O", 0.1082, 0.0146, 0.8965], ["O", 0.122, 0.4961, 0.9061], ["Y", 0.3269, 0.9957, 0.67], ["Y", 0.9801, 0.6415, 0.6665], ["Y", 0.5532, 0.5129, 0.7949], ["Y", 0.7771, 0.911, 0.9244], ["Y", 0.1483, 0.1848, 0.7907], ["O", 0.768, 0.5238, 0.6891], ["Y", 0.9221, 0.2808, 0.8345], ["O", 0.9251, 0.0861, 0.8179], ["O", 0.458, 0.8616, 0.6996], ["O", 0.6824, 0.3347, 0.6347], ["Y", 0.3893, 0.8918, 0.9325], ["O", 0.9693, 0.4625, 0.9641], ["O", 0.1813, 0.3579, 0.6372], ["Ge", 0.3453, 0.5169, 0.6574], ["O", 0.8338, 0.6563, 0.9619], ["O", 0.7072, 0.315, 0.7444], ["O", 0.8309, 0.6713, 0.635], ["O", 0.4071, 0.0489, 0.8915], ["Y", 0.4479, 0.1347, 0.7415], ["O", 0.4948, 0.1826, 0.693], ["O", 0.1724, 0.7827, 0.9015], ["Y", 0.3183, 0.4009, 0.7347], ["O", 0.8708, 0.3177, 0.7883], ["O", 0.9868, 0.9999, 0.9617], ["O", 0.5684, 0.4764, 0.8448]]}, "structure_after_r2scan": {"lattice_angstrom": [[9.228, 5.328, 0.0], [-9.228, 5.328, 0.0], [0.0, 0.0, 45.645]], "sites_fractional": [["Si", 0.9987, 0.4968, 0.6005], ["Si", 0.1675, 0.8332, 0.6019], ["Si", 0.0057, 0.0052, 0.6015], ["Si", 0.1695, 0.3369, 0.6015], ["Si", 0.3354, 0.6665, 0.6013], ["Si", 0.3384, 0.1716, 0.6026], ["Si", 0.5015, 0.5018, 0.6003], ["Si", 0.6697, 0.8366, 0.602], ["Si", 0.4982, 0.0015, 0.604], ["Si", 0.6707, 0.3339, 0.6012], ["Si", 0.8348, 0.6674, 0.6003], ["Si", 0.834, 0.1654, 0.6021], ["C", 0.1668, 0.6651, 0.5874], ["C", 0.3324, 0.0004, 0.5877], ["C", 0.1702, 0.1701, 0.5874], ["C", 0.3341, 0.4999, 0.5864], ["C", 0.5001, 0.8346, 0.588], ["C", 0.5023, 0.3348, 0.5869], ["C", 0.6666, 0.6677, 0.587], ["C", 0.8346, 0.9996, 0.5867], ["C", 0.665, 0.1635, 0.5875], ["C", 0.834, 0.4999, 0.5862], ["C", 0.001, 0.8343, 0.5867], ["C", 0.0001, 0.3306, 0.5869], ["Si", 0.1672, 0.667, 0.5459], ["Si", 0.3339, 0.0007, 0.5462], ["Si", 0.168, 0.1679, 0.5459], ["Si", 0.3337, 0.5002, 0.5454], ["Si", 0.5006, 0.8346, 0.5463], ["Si", 0.5008, 0.3338, 0.5457], ["Si", 0.667, 0.6675, 0.5457], ["Si", 0.8341, 0.0005, 0.5458], ["Si", 0.6666, 0.166, 0.5461], ["Si", 0.8338, 0.5004, 0.5454], ["Si", 0.0009, 0.8342, 0.5457], ["Si", 0.0003, 0.3329, 0.5457], ["C", 0.1667, 0.5, 0.5315], ["C", 0.3333, 0.8333, 0.5315], ["C", 0.1667, 1.0, 0.5315], ["C", 0.3333, 0.3333, 0.5315], ["C", 0.5, 0.6667, 0.5315], ["C", 0.5, 0.1667, 0.5315], ["C", 0.6667, 0.5, 0.5315], ["C", 0.8333, 0.8333, 0.5315], ["C", 0.6667, 1.0, 0.5315], ["C", 0.8333, 0.3333, 0.5315], ["C", 0.0, 0.6667, 0.5315], ["C", 0.0, 0.1667, 0.5315], ["Si", 0.1667, 0.5, 0.4901], ["Si", 0.3333, 0.8333, 0.4901], ["Si", 0.1667, 1.0, 0.4901], ["Si", 0.3333, 0.3333, 0.4901], ["Si", 0.5, 0.6667, 0.4901], ["Si", 0.5, 0.1667, 0.4901], ["Si", 0.6667, 0.5, 0.4901], ["Si", 0.8333, 0.8333, 0.4901], ["Si", 0.6667, 1.0, 0.4901], ["Si", 0.8333, 0.3333, 0.4901], ["Si", 0.0, 0.6667, 0.4901], ["Si", 0.0, 0.1667, 0.4901], ["C", 0.1667, 0.6667, 0.4762], ["C", 0.3333, 0.0, 0.4762], ["C", 0.1667, 0.1667, 0.4762], ["C", 0.3333, 0.5, 0.4762], ["C", 0.5, 0.8333, 0.4762], ["C", 0.5, 0.3333, 0.4762], ["C", 0.6667, 0.6667, 0.4762], ["C", 0.8333, 0.0, 0.4762], ["C", 0.6667, 0.1667, 0.4762], ["C", 0.8333, 0.5, 0.4762], ["C", 0.0, 0.8333, 0.4762], ["C", 0.0, 0.3333, 0.4762], ["Si", 0.1667, 0.6667, 0.4349], ["Si", 0.3333, 0.0, 0.4349], ["Si", 0.1667, 0.1667, 0.4349], ["Si", 0.3333, 0.5, 0.4349], ["Si", 0.5, 0.8333, 0.4349], ["Si", 0.5, 0.3333, 0.4349], ["Si", 0.6667, 0.6667, 0.4349], ["Si", 0.8333, 0.0, 0.4349], ["Si", 0.6667, 0.1667, 0.4349], ["Si", 0.8333, 0.5, 0.4349], ["Si", 0.0, 0.8333, 0.4349], ["Si", 0.0, 0.3333, 0.4349], ["C", 1.0, 0.5, 0.4212], ["C", 0.1667, 0.8333, 0.4212], ["C", 0.0, 0.0, 0.4212], ["C", 0.1667, 0.3333, 0.4212], ["C", 0.3333, 0.6667, 0.4212], ["C", 0.3333, 0.1667, 0.4212], ["C", 0.5, 0.5, 0.4212], ["C", 0.6667, 0.8333, 0.4212], ["C", 0.5, 1.0, 0.4212], ["C", 0.6667, 0.3333, 0.4212], ["C", 0.8333, 0.6667, 0.4212], ["C", 0.8333, 0.1667, 0.4212], ["Si", 1.0, 0.5, 0.3797], ["Si", 0.1667, 0.8333, 0.3797], ["Si", 0.0, 0.0, 0.3797], ["Si", 0.1667, 0.3333, 0.3797], ["Si", 0.3333, 0.6667, 0.3797], ["Si", 0.3333, 0.1667, 0.3797], ["Si", 0.5, 0.5, 0.3797], ["Si", 0.6667, 0.8333, 0.3797], ["Si", 0.5, 1.0, 0.3797], ["Si", 0.6667, 0.3333, 0.3797], ["Si", 0.8333, 0.6667, 0.3797], ["Si", 0.8333, 0.1667, 0.3797], ["C", 0.1667, 0.6667, 0.3659], ["C", 0.3333, 0.0, 0.3659], ["C", 0.1667, 0.1667, 0.3659], ["C", 0.3333, 0.5, 0.3659], ["C", 0.5, 0.8333, 0.3659], ["C", 0.5, 0.3333, 0.3659], ["C", 0.6667, 0.6667, 0.3659], ["C", 0.8333, 0.0, 0.3659], ["C", 0.6667, 0.1667, 0.3659], ["C", 0.8333, 0.5, 0.3659], ["C", 0.0, 0.8333, 0.3659], ["C", 0.0, 0.3333, 0.3659], ["H", 0.1667, 0.6667, 0.3425], ["H", 0.3333, 0.0, 0.3425], ["H", 0.1667, 0.1667, 0.3425], ["H", 0.3333, 0.5, 0.3425], ["H", 0.5, 0.8333, 0.3425], ["H", 0.5, 0.3333, 0.3425], ["H", 0.6667, 0.6667, 0.3425], ["H", 0.8333, 0.0, 0.3425], ["H", 0.6667, 0.1667, 0.3425], ["H", 0.8333, 0.5, 0.3425], ["H", 0.0, 0.8333, 0.3425], ["H", 0.0, 0.3333, 0.3425], ["Si", 0.9945, 0.4938, 0.9988], ["Si", 0.1666, 0.8303, 0.9976], ["Si", 0.9984, 0.9972, 0.9971], ["Si", 0.1734, 0.335, 0.9976], ["Si", 0.333, 0.668, 0.9977], ["Si", 0.3324, 0.1642, 0.998], ["Si", 0.4976, 0.5016, 0.9991], ["Si", 0.661, 0.8299, 0.9995], ["Si", 0.5036, 0.0043, 0.0003], ["Si", 0.6646, 0.3358, 0.9997], ["Si", 0.832, 0.665, 0.9971], ["Si", 0.8344, 0.1649, 0.0085], ["C", 0.163, 0.6617, 0.0125], ["C", 0.332, 0.9975, 0.0131], ["C", 0.1643, 0.1639, 0.0125], ["C", 0.3322, 0.5019, 0.0134], ["C", 0.497, 0.8332, 0.0138], ["C", 0.4969, 0.3321, 0.0132], ["C", 0.6666, 0.6656, 0.0132], ["C", 0.8317, 0.9961, 0.0135], ["C", 0.6691, 0.1703, 0.0147], ["C", 0.8316, 0.4995, 0.0134], ["C", 0.9989, 0.8314, 0.0119], ["C", 0.003, 0.3319, 0.0133], ["Si", 0.1663, 0.6663, 0.0541], ["Si", 0.3324, 0.9991, 0.0544], ["Si", 0.1669, 0.1662, 0.054], ["Si", 0.3336, 0.5007, 0.0544], ["Si", 0.4986, 0.8324, 0.0547], ["Si", 0.4994, 0.3337, 0.0544], ["Si", 0.6668, 0.6661, 0.0544], ["Si", 0.8335, 0.9987, 0.0556], ["Si", 0.6668, 0.1677, 0.0562], ["Si", 0.8333, 0.5012, 0.0545], ["Si", 0.0004, 0.8332, 0.0538], ["Si", 0.0018, 0.3341, 0.0556], ["C", 0.1667, 0.5, 0.0688], ["C", 0.3333, 0.8333, 0.0688], ["C", 0.1667, 1.0, 0.0688], ["C", 0.3333, 0.3333, 0.0688], ["C", 0.5, 0.6667, 0.0688], ["C", 0.5, 0.1667, 0.0688], ["C", 0.6667, 0.5, 0.0688], ["C", 0.8333, 0.8333, 0.0688], ["C", 0.6667, 1.0, 0.0688], ["C", 0.8333, 0.3333, 0.0688], ["C", 0.0, 0.6667, 0.0688], ["C", 0.0, 0.1667, 0.0688], ["Si", 0.1667, 0.5, 0.1103], ["Si", 0.3333, 0.8333, 0.1103], ["Si", 0.1667, 1.0, 0.1103], ["Si", 0.3333, 0.3333, 0.1103], ["Si", 0.5, 0.6667, 0.1103], ["Si", 0.5, 0.1667, 0.1103], ["Si", 0.6667, 0.5, 0.1103], ["Si", 0.8333, 0.8333, 0.1103], ["Si", 0.6667, 1.0, 0.1103], ["Si", 0.8333, 0.3333, 0.1103], ["Si", 0.0, 0.6667, 0.1103], ["Si", 0.0, 0.1667, 0.1103], ["C", 0.1667, 0.6667, 0.1241], ["C", 0.3333, 0.0, 0.1241], ["C", 0.1667, 0.1667, 0.1241], ["C", 0.3333, 0.5, 0.1241], ["C", 0.5, 0.8333, 0.1241], ["C", 0.5, 0.3333, 0.1241], ["C", 0.6667, 0.6667, 0.1241], ["C", 0.8333, 0.0, 0.1241], ["C", 0.6667, 0.1667, 0.1241], ["C", 0.8333, 0.5, 0.1241], ["C", 0.0, 0.8333, 0.1241], ["C", 0.0, 0.3333, 0.1241], ["Si", 0.1667, 0.6667, 0.1655], ["Si", 0.3333, 0.0, 0.1655], ["Si", 0.1667, 0.1667, 0.1655], ["Si", 0.3333, 0.5, 0.1655], ["Si", 0.5, 0.8333, 0.1655], ["Si", 0.5, 0.3333, 0.1655], ["Si", 0.6667, 0.6667, 0.1655], ["Si", 0.8333, 0.0, 0.1655], ["Si", 0.6667, 0.1667, 0.1655], ["Si", 0.8333, 0.5, 0.1655], ["Si", 0.0, 0.8333, 0.1655], ["Si", 0.0, 0.3333, 0.1655], ["C", 1.0, 0.5, 0.1792], ["C", 0.1667, 0.8333, 0.1792], ["C", 0.0, 0.0, 0.1792], ["C", 0.1667, 0.3333, 0.1792], ["C", 0.3333, 0.6667, 0.1792], ["C", 0.3333, 0.1667, 0.1792], ["C", 0.5, 0.5, 0.1792], ["C", 0.6667, 0.8333, 0.1792], ["C", 0.5, 1.0, 0.1792], ["C", 0.6667, 0.3333, 0.1792], ["C", 0.8333, 0.6667, 0.1792], ["C", 0.8333, 0.1667, 0.1792], ["Si", 1.0, 0.5, 0.2206], ["Si", 0.1667, 0.8333, 0.2206], ["Si", 0.0, 0.0, 0.2206], ["Si", 0.1667, 0.3333, 0.2206], ["Si", 0.3333, 0.6667, 0.2206], ["Si", 0.3333, 0.1667, 0.2206], ["Si", 0.5, 0.5, 0.2206], ["Si", 0.6667, 0.8333, 0.2206], ["Si", 0.5, 1.0, 0.2206], ["Si", 0.6667, 0.3333, 0.2206], ["Si", 0.8333, 0.6667, 0.2206], ["Si", 0.8333, 0.1667, 0.2206], ["C", 0.1667, 0.6667, 0.2345], ["C", 0.3333, 0.0, 0.2345], ["C", 0.1667, 0.1667, 0.2345], ["C", 0.3333, 0.5, 0.2345], ["C", 0.5, 0.8333, 0.2345], ["C", 0.5, 0.3333, 0.2345], ["C", 0.6667, 0.6667, 0.2345], ["C", 0.8333, 0.0, 0.2345], ["C", 0.6667, 0.1667, 0.2345], ["C", 0.8333, 0.5, 0.2345], ["C", 0.0, 0.8333, 0.2345], ["C", 0.0, 0.3333, 0.2345], ["H", 0.1667, 0.6667, 0.2579], ["H", 0.3333, 0.0, 0.2579], ["H", 0.1667, 0.1667, 0.2579], ["H", 0.3333, 0.5, 0.2579], ["H", 0.5, 0.8333, 0.2579], ["H", 0.5, 0.3333, 0.2579], ["H", 0.6667, 0.6667, 0.2579], ["H", 0.8333, 0.0, 0.2579], ["H", 0.6667, 0.1667, 0.2579], ["H", 0.8333, 0.5, 0.2579], ["H", 0.0, 0.8333, 0.2579], ["H", 0.0, 0.3333, 0.2579], ["O", 0.0719, 0.2158, 0.8734], ["Y", 0.0332, 0.6753, 0.8051], ["Y", 0.597, 0.4501, 0.9307], ["Y", 0.9935, 0.6283, 0.9336], ["Y", 0.9842, 0.9287, 0.8514], ["Ge", 0.2303, 0.9234, 0.8828], ["O", 0.6031, 0.6909, 0.8078], ["Y", 0.8133, 0.8654, 0.7867], ["O", 0.1682, 0.8164, 0.9621], ["O", 0.526, 0.2448, 0.7887], ["O", 0.8452, 0.6871, 0.8509], ["Y", 0.5736, 0.3869, 0.6686], ["Y", 0.3087, 0.3233, 0.859], ["O", 0.622, 0.6448, 0.9101], ["O", 0.2267, 0.6445, 0.8072], ["O", 0.1889, 0.8494, 0.8472], ["O", 0.8279, 0.2433, 0.8805], ["O", 0.3051, 0.9226, 0.7146], ["O", 0.8037, 0.1782, 0.6966], ["O", 0.1869, 0.3421, 0.9625], ["Y", 0.7965, 0.5309, 0.7386], ["O", 0.3255, 0.1578, 0.9627], ["O", 0.3683, 0.6384, 0.7532], ["O", 0.5593, 0.4907, 0.7404], ["O", 0.8174, 0.7403, 0.7477], ["O", 0.6608, 0.9143, 0.7617], ["O", 0.151, 0.3283, 0.818], ["O", 0.786, 0.4457, 0.9093], ["O", 0.3625, 0.3473, 0.9089], ["O", 0.3498, 0.1814, 0.6378], ["Y", 0.6015, 0.737, 0.7292], ["O", 0.3391, 0.6538, 0.6369], ["O", 0.048, 0.8605, 0.6901], ["Ge", 0.0017, 0.2936, 0.897], ["O", 0.4922, 0.5064, 0.9639], ["O", 0.9881, 0.4831, 0.6357], ["Ge", 0.727, 0.2989, 0.7889], ["O", 0.2559, 0.1254, 0.8332], ["O", 0.4913, 0.5002, 0.6367], ["O", 0.7624, 0.898, 0.6989], ["O", 0.5291, 0.0342, 0.9659], ["O", 0.6476, 0.0085, 0.9201], ["O", 0.3241, 0.3661, 0.7774], ["Y", 0.9837, 0.3243, 0.67], ["Y", 0.2405, 0.6486, 0.8595], ["Y", 0.3684, 0.5556, 0.9237], ["O", 0.3388, 0.6792, 0.9619], ["O", 0.3931, 0.9511, 0.781], ["Y", 0.4189, 0.0592, 0.8221], ["O", 0.4295, 0.7608, 0.8983], ["O", 0.108, 0.3273, 0.7335], ["O", 0.9419, 0.1847, 0.9287], ["O", 0.7672, 0.8985, 0.875], ["O", 0.9734, 0.0389, 0.7576], ["O", 0.2541, 0.1127, 0.7509], ["Y", 0.2599, 0.7013, 0.7201], ["O", 0.7861, 0.4913, 0.7915], ["O", 0.0892, 0.5428, 0.6913], ["Y", 0.4579, 0.7923, 0.7926], ["O", 0.0293, 0.8765, 0.7982], ["Y", 0.6165, 0.6618, 0.8593], ["Y", 0.753, 0.2283, 0.935], ["O", 0.6785, 0.8429, 0.6375], ["Y", 0.1708, 0.4539, 0.7783], ["Y", 0.0627, 0.889, 0.7402], ["Y", 0.7807, 0.4509, 0.8585], ["Y", 0.8627, 0.8494, 0.6652], ["Y", 0.6381, 0.975, 0.6721], ["O", 0.9927, 0.5032, 0.8429], ["O", 0.6979, 0.2249, 0.8265], ["Y", 0.8653, 0.1548, 0.7414], ["O", 0.0139, 0.0121, 0.6366], ["O", 0.4733, 0.886, 0.837], ["Y", 0.1714, 0.1662, 0.9338], ["O", 0.6611, 0.3304, 0.9642], ["O", 0.657, 0.832, 0.9649], ["O", 0.8329, 0.1595, 0.6373], ["O", 0.3747, 0.5485, 0.8606], ["O", 0.4863, 0.9974, 0.6395], ["O", 0.0475, 0.6713, 0.7523], ["O", 0.1626, 0.8261, 0.6374], ["Y", 0.6145, 0.9845, 0.8739], ["O", 0.1198, 0.9937, 0.8945], ["O", 0.1281, 0.4773, 0.9026], ["Y", 0.2806, 0.0067, 0.6712], ["Y", 0.991, 0.6418, 0.6669], ["Y", 0.5448, 0.4658, 0.7933], ["Y", 0.7717, 0.8867, 0.9258], ["Y", 0.1472, 0.1385, 0.793], ["O", 0.7788, 0.5375, 0.691], ["Y", 0.9353, 0.2503, 0.8327], ["O", 0.9174, 0.0403, 0.8204], ["O", 0.4714, 0.788, 0.6981], ["O", 0.6739, 0.3334, 0.6362], ["Y", 0.3929, 0.8787, 0.9331], ["O", 0.9744, 0.466, 0.9637], ["O", 0.1775, 0.3551, 0.6379], ["Ge", 0.3423, 0.5132, 0.6582], ["O", 0.8312, 0.6536, 0.9612], ["O", 0.7061, 0.2614, 0.7495], ["O", 0.8346, 0.6675, 0.6358], ["O", 0.418, 0.0329, 0.8889], ["Y", 0.4529, 0.1036, 0.7445], ["O", 0.4243, 0.2212, 0.699], ["O", 0.175, 0.7632, 0.9033], ["Y", 0.3207, 0.3267, 0.7309], ["O", 0.9082, 0.3037, 0.7855], ["O", 0.9843, 0.9927, 0.9616], ["O", 0.5565, 0.4296, 0.8455]]}, "definitions": "The barrier for holes is the channel's valence edge less the insulator's, and that for electrons is the insulator's conduction edge less the channel's. By our own rule, the glass's valence edge passes over one filled level for every 20 anions, which in oxides usually puts it 0.2 to 0.7 eV under the highest, and with nitrogen can put it further. Its conduction edge passes over up to as many empty levels that are spread over fewer than ten atoms.", "notes_on_the_results": {"why_null": "Most of this design's stacks have no gap, so charge can cross their interfaces and pin the line-up. The mean barriers are left null, as are those of each stack with no gap."}, "run_times": ["r²SCAN and HSE06 on the channel's crystal (8 atoms): 8 s on 16 vCPUs (Intel Xeon).", "melt, quench and vibrations of the glass with PET-MAD, 6 runs (102 atoms): 1,871 to 2,414 s each on 4 vCPUs (AMD EPYC).", "r²SCAN relaxation of the glass in the DFT code, 6 runs (102 atoms): 98 to 624 s each on 16 vCPUs (AMD EPYC, Intel Xeon).", "levels of the glass in the DFT code, once with HSE06 and twice with dielectric-dependent PBE0, 6 runs (102 atoms): 243 to 531 s each on 16 vCPUs (AMD EPYC, Intel Xeon).", "melt and quench of the insulator on the channel with PET-MAD, 10 runs (277 atoms): 1,085 to 1,620 s each on 16 vCPUs (AMD EPYC, Intel Xeon).", "r²SCAN relaxation of the stack in the DFT code, 10 runs (373 atoms): 204 to 684 s each on 16 vCPUs (AMD EPYC, Intel Xeon)."]}